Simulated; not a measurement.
{"formula": "Sr2SnAsP", "space_group": "P2_1/m", "property": "spin–orbit splittings at the band edges", "method": {"name": "r²SCAN with spin–orbit coupling", "program": "dft", "known_error": "In our tests on 11 semiconductors with no atom heavier than tellurium, r²SCAN's split-off energies were typically 5% under the measured ones (in Carrier and Wei, arXiv:cond-mat/0403409), while its gaps are usually too narrow, and its spin splittings have had only one test against measurement (Sakano et al., arXiv:1205.3005)."}, "notes": ["The bands, and so the gap, were made self-consistent with spin–orbit coupling, with no atom moved.", "The crystal has an inversion, which with time reversal keeps every level twofold, so no band's spins are split.", "Coordinates of k are in the reciprocal axes of the conventional cell."], "caution": "The crystal's structure or ground state is in some doubt; see the notes after the results.", "structure": {"cell": {"a": 6.763, "b": 4.283, "c": 10.916, "beta": 106.29}, "sites": [["Sr", "2e", 0.1838, 0.25, 0.3844], ["Sr", "2e", 0.7771, 0.25, 0.0197], ["Sn", "2e", 0.334, 0.25, 0.7642], ["As", "2e", 0.6866, 0.25, 0.391], ["P", "2e", 0.977, 0.25, 0.8144]], "relaxed_in": "r²SCAN+rVV10", "starting_structure": "a calculated one from the Alexandria database"}, "values": {"r²SCAN_gap_without_the_coupling_eV": 0.56, "r²SCAN_gap_with_the_coupling_eV": 0.56, "valence_top_at": "zone-boundary point k = (0.5, 0, −0.5)", "conduction_bottom_at": "zone-boundary point k = (0.5, 0, 0)", "valence_spin_splitting_meV": 0, "valence_spin_splitting_coefficient_α_eV_Å": 0, "conduction_spin_splitting_meV": 0, "conduction_spin_splitting_coefficient_α_eV_Å": 0}, "ground_state": {"method": "r²SCAN+rVV10", "program": "dft", "energy_above_hull_meV_per_atom": 85, "magnetic_order": "none"}, "notes_on_the_results": {"notes": ["Without the coupling, neither edge is a threefold level that lies clear of the other bands, so no split-off energy is given.", "The remaining notes are on the crystal's structure and ground state.", "At its size, the gap in r²SCAN+rVV10 is typically 20 to 40% too narrow, by our tests, and can be under half the real one."]}, "run_times": {"this_property": ["r²SCAN single point, 2 runs (10 atoms): 11 s (36 k-points) and 19 s (140 k-points) on 4 vCPUs (AMD EPYC).", "r²SCAN single point with band energies, 2 runs (10 atoms, 80 k-points): 9 s (bands at 149 k-points) and 9 s (bands at 59 k-points) on 16 vCPUs (AMD EPYC).", "r²SCAN single point with band energies (10 atoms, 80 k-points, bands at 11 k-points): 16 s on 4 vCPUs (AMD EPYC).", "r²SCAN+SOC single point with band energies (10 atoms, 48 k-points, with a search for the band edges over many further k-points): 13 s on 16 vCPUs (AMD EPYC).", "Together these used 11 vCPU-minutes."]}}